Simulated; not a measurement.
{"formula": "YVB4", "space_group": "Pbam", "property": "vacancy", "of": {"defect": "B vacancy", "site": ["B", "4h", 0.2146, 0.8147, 0.5], "charge": 0}, "method": {"name": "r²SCAN supercell, relaxed in a fixed cell", "program": "dft", "known_error": "In 25 pure metals the vacancy's energy was 0.3 eV from the measured one on average and up to 1.1 eV off; no alloy or metallic compound was checked, and of magnetic compounds only two oxides, whose O vacancies were 0.3 and 0.9 eV too high."}, "notes": ["It is in a supercell of 96 atoms that repeats every 9.1 Å.", "In the compound the chemical potential of B is at most its element's, and wherever it is lower, the vacancy costs less by as much.", "An element's sites are numbered in the order in which the structure lists them."], "structure": {"cell": {"a": 6.005, "b": 11.621, "c": 3.439}, "sites": [["Y", "4g", 0.1239, 0.1515, 0], ["V", "4g", 0.1266, 0.4173, 0], ["B", "4h", 0.0233, 0.6918, 0.5], ["B", "4h", 0.1144, 0.5473, 0.5], ["B", "4h", 0.1364, 0.9675, 0.5], ["B", "4h", 0.2146, 0.8147, 0.5]], "relaxed_in": "r²SCAN", "starting_structure": "a calculated one from the Materials Project"}, "values": {"formation_energy_with_its_atom_put_in_its_element_eV": 2.95, "the_same_with_no_atom_moved_eV": 3.67, "element_as": "α-rhombohedral B (space group R-3m)", "change_of_net_moment_muB": 0.0}, "ground_state": {"method": "r²SCAN", "program": "dft", "energy_above_hull_meV_per_atom": 0, "magnetic_order": "none"}, "notes_on_the_results": {"notes": ["Of the sites that DFT relaxed, the cheapest is B4.", "Relaxing moves the nearest atoms: 3 B by 0.19 Å outwards on average.", "A learned potential (PET-OMat) gave DFT its first guesses, and found no other low minimum by pushing the atoms around this vacancy. Also relaxed: B1, 0.32 eV higher (its largest move is B's 0.25 Å); B3, 0.39 eV higher (its largest move is B's 0.19 Å); B2, 0.81 eV higher (its largest move is B's 0.15 Å). That comparison is only on the relaxation's coarser k-points."]}, "run_times": {"this_property": ["The learned potential PET-OMat, relaxations of a supercell with a vacancy (95 atoms, 4 defect positions): 38 s on 16 vCPUs (Intel Xeon).", "r²SCAN relaxation in a fixed cell, 6 runs (16 k-points): from 36 s (95 atoms, 6 steps) to 89 s (95 atoms, spin-polarised, 5 steps) on 16 vCPUs (AMD EPYC), summing to 4.8 min.", "r²SCAN single point, 15 runs: from 17 s (24 atoms, 600 k-points) to 2.8 min (95 atoms, 150 k-points) on 16 vCPUs (AMD EPYC), summing to 17 min.", "r²SCAN single point (24 atoms, 64 k-points): 15 s on 4 vCPUs (AMD EPYC).", "Together these used 6.0 vCPU-hours.", "Its runs, timed or not, include those on the perfect crystal, but not any shared ones behind its element's energy."]}}